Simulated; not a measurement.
{"series": "On InF₃(01-12), one In atom takes one Br after another", "what_changes": "their number", "about": "These values are gathered from the members' own records, and the series may have further members that aren't given here. A pair of members is compared in the methods that have both. The methods disagree on it if two put it in opposite orders, each by more than any stated margin, and it's otherwise too close to tell if one is within that margin. Signs are counted likewise. A percentage is null where the mean size is within the margin. Agreement between methods doesn't show that they're right.", "quantities": [{"quantity": "the energy to take up the last ligand from its acid, in eV", "methods_and_checks": ["A model of a step in thermal atomic layer etching. Materials and reagents are varied systematically, so this pair needn't be a known or workable etch. Each value is the energy of its equation's right side less the left, so a large positive one is a very unfavourable step. What isn't in square brackets is a gas. Each gas is the one written molecule, though some would condense or form dimers, as those of Al and Ga do strongly. Plane-wave PAW DFT, with no zero-point terms. Learned potentials proposed the structures, r²SCAN+rVV10 converged them, and any other method is a single point on those. RPBE has no dispersion term, so can put a state that dispersion binds, as it does a large adsorbed molecule, far too high. This sort missed our check against the temperatures at which chlorosilanes and TiCl₄ begin to etch fluoride powders, which tests only an order. Over 17 cases, the energy of an atom's whole removal from one flat face in r²SCAN+rVV10 put 28 of 38 like pairs (74%) in the measured order, where the mark was 75% and chance gives 50%. Those cases rest on seven slabs, and no other ligand or sort of surface was tested. With two or more ligands on the atom, one search alone can miss a far lower form. "], "members": [{"member": "1", "note": "[surface] + HBr → [In with 1 Br] + HF.", "r²SCAN+rVV10": -0.5, "HSE06-D3(BJ)": -0.66, "rev-vdW-DF2": -0.54, "RPBE": -0.37, "ωB97M-V": -0.51}, {"member": "2", "note": "[In with 1 Br] + HBr → [In with 2 Br] + HF. By a learned potential, the surface with 2 Br on its In atom and 2 F fewer is metastable by about 0.5 eV.", "r²SCAN+rVV10": -0.06, "HSE06-D3(BJ)": -0.21, "rev-vdW-DF2": -0.12, "RPBE": 0.14, "ωB97M-V": -0.08}, {"member": "3", "note": "[In with 2 Br] + HBr → [In with 3 Br] + HF. With 3 Br, 1 Br lies under the surface, and no way there was calculated. So that state's energy isn't that of binding on top. By a learned potential, the surface with 3 Br on its In atom and 3 F fewer is metastable by about 0.5 eV.", "r²SCAN+rVV10": 0.02, "HSE06-D3(BJ)": -0.17, "rev-vdW-DF2": -0.03, "RPBE": 0.18, "ωB97M-V": -0.03}], "agreement": {"margin": 0.03, "all methods but RPBE": {"on_each_member's_sign": {"agree": 2, "disagree": 0, "too_close_to_tell": 1}, "on_each_pair's_order": {"agree": 3, "disagree": 0}}, "all methods": {"on_each_member's_sign": {"agree": 1, "disagree": 2}, "on_each_pair's_order": {"agree": 3, "disagree": 0}}, "HSE06-D3(BJ) against r²SCAN+rVV10": {"on_each_member's_sign": {"agree": 2, "disagree": 0, "too_close_to_tell": 1}, "on_each_pair's_order": {"agree": 3, "disagree": 0}, "mean_difference": -0.167, "mean_absolute_difference_as_percent_of_the_mean_size": 86.2, "mean_absolute_difference_in_changes_between_members_as_percent_of_their_mean_size": 7.7}, "rev-vdW-DF2 against r²SCAN+rVV10": {"on_each_member's_sign": {"agree": 2, "disagree": 0, "too_close_to_tell": 1}, "on_each_pair's_order": {"agree": 3, "disagree": 0}, "mean_difference": -0.05, "mean_absolute_difference_as_percent_of_the_mean_size": 25.9, "mean_absolute_difference_in_changes_between_members_as_percent_of_their_mean_size": 3.8}, "ωB97M-V against r²SCAN+rVV10": {"on_each_member's_sign": {"agree": 2, "disagree": 0, "too_close_to_tell": 1}, "on_each_pair's_order": {"agree": 3, "disagree": 0}, "mean_difference": -0.0267, "mean_absolute_difference_as_percent_of_the_mean_size": 13.8, "mean_absolute_difference_in_changes_between_members_as_percent_of_their_mean_size": 7.7}, "RPBE against r²SCAN+rVV10": {"on_each_member's_sign": {"agree": 1, "disagree": 1, "too_close_to_tell": 1}, "on_each_pair's_order": {"agree": 3, "disagree": 0}, "mean_difference": 0.163, "mean_absolute_difference_as_percent_of_the_mean_size": 84.5, "mean_absolute_difference_in_changes_between_members_as_percent_of_their_mean_size": 13.5}}}, {"quantity": "the energy for the atom to leave with its ligands, in eV", "methods_and_checks": ["A model of a step in thermal atomic layer etching. Materials and reagents are varied systematically, so this pair needn't be a known or workable etch. Each value is the energy of its equation's right side less the left, so a large positive one is a very unfavourable step. What isn't in square brackets is a gas. Each gas is the one written molecule, though some would condense or form dimers, as those of Al and Ga do strongly. Plane-wave PAW DFT, with no zero-point terms. Learned potentials proposed the structures, r²SCAN+rVV10 converged them, and any other method is a single point on those. RPBE has no dispersion term, so can put a state that dispersion binds, as it does a large adsorbed molecule, far too high. This sort missed our check against the temperatures at which chlorosilanes and TiCl₄ begin to etch fluoride powders, which tests only an order. Over 17 cases, the energy of an atom's whole removal from one flat face in r²SCAN+rVV10 put 28 of 38 like pairs (74%) in the measured order, where the mark was 75% and chance gives 50%. Those cases rest on seven slabs, and no other ligand or sort of surface was tested. With two or more ligands on the atom, one search alone can miss a far lower form. "], "members": [{"member": "1", "note": "[In with 1 Br] → [vacancy] + InF₂Br.", "r²SCAN+rVV10": 4.47, "HSE06-D3(BJ)": 4.1, "rev-vdW-DF2": 3.53, "RPBE": 2.03, "ωB97M-V": 4.28}, {"member": "2", "note": "[In with 2 Br] → [vacancy] + InFBr₂. By a learned potential, the surface with 2 Br on its In atom and 2 F fewer is metastable by about 0.5 eV.", "r²SCAN+rVV10": 3.7, "HSE06-D3(BJ)": 3.37, "rev-vdW-DF2": 2.85, "RPBE": 1.13, "ωB97M-V": 3.51}, {"member": "3", "note": "[In with 3 Br] → [vacancy] + InBr₃. With 3 Br, 1 Br lies under the surface, and no way there was calculated. So that state's energy isn't that of binding on top. By a learned potential, the surface with 3 Br on its In atom and 3 F fewer is metastable by about 0.5 eV.", "r²SCAN+rVV10": 2.89, "HSE06-D3(BJ)": 2.64, "rev-vdW-DF2": 2.14, "RPBE": 0.23, "ωB97M-V": 2.73}], "agreement": {"margin": 0.03, "all methods but RPBE": {"on_each_member's_sign": {"agree": 3, "disagree": 0}, "on_each_pair's_order": {"agree": 3, "disagree": 0}}, "all methods": {"on_each_member's_sign": {"agree": 3, "disagree": 0}, "on_each_pair's_order": {"agree": 3, "disagree": 0}}, "HSE06-D3(BJ) against r²SCAN+rVV10": {"on_each_member's_sign": {"agree": 3, "disagree": 0}, "on_each_pair's_order": {"agree": 3, "disagree": 0}, "mean_difference": -0.317, "mean_absolute_difference_as_percent_of_the_mean_size": 8.6, "mean_absolute_difference_in_changes_between_members_as_percent_of_their_mean_size": 7.6}, "rev-vdW-DF2 against r²SCAN+rVV10": {"on_each_member's_sign": {"agree": 3, "disagree": 0}, "on_each_pair's_order": {"agree": 3, "disagree": 0}, "mean_difference": -0.847, "mean_absolute_difference_as_percent_of_the_mean_size": 23.0, "mean_absolute_difference_in_changes_between_members_as_percent_of_their_mean_size": 12.0}, "ωB97M-V against r²SCAN+rVV10": {"on_each_member's_sign": {"agree": 3, "disagree": 0}, "on_each_pair's_order": {"agree": 3, "disagree": 0}, "mean_difference": -0.18, "mean_absolute_difference_as_percent_of_the_mean_size": 4.9, "mean_absolute_difference_in_changes_between_members_as_percent_of_their_mean_size": 1.9}, "RPBE against r²SCAN+rVV10": {"on_each_member's_sign": {"agree": 3, "disagree": 0}, "on_each_pair's_order": {"agree": 3, "disagree": 0}, "mean_difference": -2.56, "mean_absolute_difference_as_percent_of_the_mean_size": 69.3, "mean_absolute_difference_in_changes_between_members_as_percent_of_their_mean_size": 13.9}}}, {"quantity": "the energy of the whole removal from this site, in eV", "methods_and_checks": ["A model of a step in thermal atomic layer etching. Materials and reagents are varied systematically, so this pair needn't be a known or workable etch. Each value is the energy of its equation's right side less the left, so a large positive one is a very unfavourable step. What isn't in square brackets is a gas. Each gas is the one written molecule, though some would condense or form dimers, as those of Al and Ga do strongly. Plane-wave PAW DFT, with no zero-point terms. Learned potentials proposed the structures, r²SCAN+rVV10 converged them, and any other method is a single point on those. RPBE has no dispersion term, so can put a state that dispersion binds, as it does a large adsorbed molecule, far too high. This sort missed our check against the temperatures at which chlorosilanes and TiCl₄ begin to etch fluoride powders, which tests only an order. Over 17 cases, the energy of an atom's whole removal from one flat face in r²SCAN+rVV10 put 28 of 38 like pairs (74%) in the measured order, where the mark was 75% and chance gives 50%. Those cases rest on seven slabs, and no other ligand or sort of surface was tested. With two or more ligands on the atom, one search alone can miss a far lower form. "], "members": [{"member": "1", "note": "[surface] + HBr → [vacancy] + InF₂Br + HF.", "r²SCAN+rVV10": 3.97, "HSE06-D3(BJ)": 3.43, "rev-vdW-DF2": 2.99, "RPBE": 1.66, "ωB97M-V": 3.77}, {"member": "2", "note": "[surface] + 2 HBr → [vacancy] + InFBr₂ + 2 HF.", "r²SCAN+rVV10": 3.14, "HSE06-D3(BJ)": 2.5, "rev-vdW-DF2": 2.2, "RPBE": 0.9, "ωB97M-V": 2.93}, {"member": "3", "note": "[surface] + 3 HBr → [vacancy] + InBr₃ + 3 HF.", "r²SCAN+rVV10": 2.35, "HSE06-D3(BJ)": 1.6, "rev-vdW-DF2": 1.45, "RPBE": 0.18, "ωB97M-V": 2.12}], "agreement": {"margin": 0.03, "all methods but RPBE": {"on_each_member's_sign": {"agree": 3, "disagree": 0}, "on_each_pair's_order": {"agree": 3, "disagree": 0}}, "all methods": {"on_each_member's_sign": {"agree": 3, "disagree": 0}, "on_each_pair's_order": {"agree": 3, "disagree": 0}}, "HSE06-D3(BJ) against r²SCAN+rVV10": {"on_each_member's_sign": {"agree": 3, "disagree": 0}, "on_each_pair's_order": {"agree": 3, "disagree": 0}, "mean_difference": -0.643, "mean_absolute_difference_as_percent_of_the_mean_size": 20.4, "mean_absolute_difference_in_changes_between_members_as_percent_of_their_mean_size": 13.0}, "rev-vdW-DF2 against r²SCAN+rVV10": {"on_each_member's_sign": {"agree": 3, "disagree": 0}, "on_each_pair's_order": {"agree": 3, "disagree": 0}, "mean_difference": -0.94, "mean_absolute_difference_as_percent_of_the_mean_size": 29.8, "mean_absolute_difference_in_changes_between_members_as_percent_of_their_mean_size": 4.9}, "ωB97M-V against r²SCAN+rVV10": {"on_each_member's_sign": {"agree": 3, "disagree": 0}, "on_each_pair's_order": {"agree": 3, "disagree": 0}, "mean_difference": -0.213, "mean_absolute_difference_as_percent_of_the_mean_size": 6.8, "mean_absolute_difference_in_changes_between_members_as_percent_of_their_mean_size": 1.9}, "RPBE against r²SCAN+rVV10": {"on_each_member's_sign": {"agree": 3, "disagree": 0}, "on_each_pair's_order": {"agree": 3, "disagree": 0}, "mean_difference": -2.24, "mean_absolute_difference_as_percent_of_the_mean_size": 71.0, "mean_absolute_difference_in_changes_between_members_as_percent_of_their_mean_size": 8.6}}}, {"quantity": "the energy of the whole removal from the bulk crystal, in eV", "methods_and_checks": ["A model of a step in thermal atomic layer etching. Materials and reagents are varied systematically, so this pair needn't be a known or workable etch. Each value is the energy of its equation's right side less the left, so a large positive one is a very unfavourable step. What isn't in square brackets is a gas. Each gas is the one written molecule, though some would condense or form dimers, as those of Al and Ga do strongly. Plane-wave PAW DFT, with no zero-point terms. Learned potentials proposed the structures, r²SCAN+rVV10 converged them, and any other method is a single point on those. RPBE has no dispersion term, so can put a state that dispersion binds, as it does a large adsorbed molecule, far too high. This sort missed our check against the temperatures at which chlorosilanes and TiCl₄ begin to etch fluoride powders, which tests only an order. Over 17 cases, the energy of an atom's whole removal from one flat face in r²SCAN+rVV10 put 28 of 38 like pairs (74%) in the measured order, where the mark was 75% and chance gives 50%. Those cases rest on seven slabs, and no other ligand or sort of surface was tested. With two or more ligands on the atom, one search alone can miss a far lower form. "], "members": [{"member": "1", "note": "[In's share of the crystal] + HBr → InF₂Br + HF.", "r²SCAN+rVV10": 2.78, "HSE06-D3(BJ)": 2.35, "rev-vdW-DF2": 2.08, "RPBE": 1.12, "ωB97M-V": 2.6}, {"member": "2", "note": "[In's share of the crystal] + 2 HBr → InFBr₂ + 2 HF.", "r²SCAN+rVV10": 1.95, "HSE06-D3(BJ)": 1.42, "rev-vdW-DF2": 1.29, "RPBE": 0.35, "ωB97M-V": 1.76}, {"member": "3", "note": "[In's share of the crystal] + 3 HBr → InBr₃ + 3 HF.", "r²SCAN+rVV10": 1.16, "HSE06-D3(BJ)": 0.52, "rev-vdW-DF2": 0.54, "RPBE": -0.37, "ωB97M-V": 0.95}], "agreement": {"margin": 0.03, "all methods but RPBE": {"on_each_member's_sign": {"agree": 3, "disagree": 0}, "on_each_pair's_order": {"agree": 3, "disagree": 0}}, "all methods": {"on_each_member's_sign": {"agree": 2, "disagree": 1}, "on_each_pair's_order": {"agree": 3, "disagree": 0}}, "HSE06-D3(BJ) against r²SCAN+rVV10": {"on_each_member's_sign": {"agree": 3, "disagree": 0}, "on_each_pair's_order": {"agree": 3, "disagree": 0}, "mean_difference": -0.533, "mean_absolute_difference_as_percent_of_the_mean_size": 27.2, "mean_absolute_difference_in_changes_between_members_as_percent_of_their_mean_size": 13.0}, "rev-vdW-DF2 against r²SCAN+rVV10": {"on_each_member's_sign": {"agree": 3, "disagree": 0}, "on_each_pair's_order": {"agree": 3, "disagree": 0}, "mean_difference": -0.66, "mean_absolute_difference_as_percent_of_the_mean_size": 33.6, "mean_absolute_difference_in_changes_between_members_as_percent_of_their_mean_size": 4.9}, "ωB97M-V against r²SCAN+rVV10": {"on_each_member's_sign": {"agree": 3, "disagree": 0}, "on_each_pair's_order": {"agree": 3, "disagree": 0}, "mean_difference": -0.193, "mean_absolute_difference_as_percent_of_the_mean_size": 9.8, "mean_absolute_difference_in_changes_between_members_as_percent_of_their_mean_size": 1.9}, "RPBE against r²SCAN+rVV10": {"on_each_member's_sign": {"agree": 2, "disagree": 1}, "on_each_pair's_order": {"agree": 3, "disagree": 0}, "mean_difference": -1.6, "mean_absolute_difference_as_percent_of_the_mean_size": 81.3, "mean_absolute_difference_in_changes_between_members_as_percent_of_their_mean_size": 8.0}}}, {"quantity": "the energy to take up the last ligand from another reagent, in eV", "methods_and_checks": ["A model of a step in thermal atomic layer etching. Materials and reagents are varied systematically, so this pair needn't be a known or workable etch. Each value is the energy of its equation's right side less the left, so a large positive one is a very unfavourable step. What isn't in square brackets is a gas. Each gas is the one written molecule, though some would condense or form dimers, as those of Al and Ga do strongly. Plane-wave PAW DFT, with no zero-point terms. Learned potentials proposed the structures, r²SCAN+rVV10 converged them, and any other method is a single point on those. RPBE has no dispersion term, so can put a state that dispersion binds, as it does a large adsorbed molecule, far too high. This sort missed our check against the temperatures at which chlorosilanes and TiCl₄ begin to etch fluoride powders, which tests only an order. Over 17 cases, the energy of an atom's whole removal from one flat face in r²SCAN+rVV10 put 28 of 38 like pairs (74%) in the measured order, where the mark was 75% and chance gives 50%. Those cases rest on seven slabs, and no other ligand or sort of surface was tested. With two or more ligands on the atom, one search alone can miss a far lower form. "], "members": [{"member": "1", "note": "[surface] + SiBr₄ → [In with 1 Br] + SiFBr₃.", "r²SCAN+rVV10": -1.05, "HSE06-D3(BJ)": -1.07, "rev-vdW-DF2": -1.02, "RPBE": -0.83, "ωB97M-V": -1.04}, {"member": "2", "note": "[In with 1 Br] + SiBr₄ → [In with 2 Br] + SiFBr₃. By a learned potential, the surface with 2 Br on its In atom and 2 F fewer is metastable by about 0.5 eV.", "r²SCAN+rVV10": -0.61, "HSE06-D3(BJ)": -0.61, "rev-vdW-DF2": -0.6, "RPBE": -0.32, "ωB97M-V": -0.61}, {"member": "3", "note": "[In with 2 Br] + SiBr₄ → [In with 3 Br] + SiFBr₃. With 3 Br, 1 Br lies under the surface, and no way there was calculated. So that state's energy isn't that of binding on top. By a learned potential, the surface with 3 Br on its In atom and 3 F fewer is metastable by about 0.5 eV.", "r²SCAN+rVV10": -0.52, "HSE06-D3(BJ)": -0.57, "rev-vdW-DF2": -0.51, "RPBE": -0.28, "ωB97M-V": -0.56}], "agreement": {"margin": 0.03, "all methods but RPBE": {"on_each_member's_sign": {"agree": 3, "disagree": 0}, "on_each_pair's_order": {"agree": 3, "disagree": 0}}, "all methods": {"on_each_member's_sign": {"agree": 3, "disagree": 0}, "on_each_pair's_order": {"agree": 3, "disagree": 0}}, "HSE06-D3(BJ) against r²SCAN+rVV10": {"on_each_member's_sign": {"agree": 3, "disagree": 0}, "on_each_pair's_order": {"agree": 3, "disagree": 0}, "mean_difference": -0.0233, "mean_absolute_difference_as_percent_of_the_mean_size": 3.2, "mean_absolute_difference_in_changes_between_members_as_percent_of_their_mean_size": 9.4}, "rev-vdW-DF2 against r²SCAN+rVV10": {"on_each_member's_sign": {"agree": 3, "disagree": 0}, "on_each_pair's_order": {"agree": 3, "disagree": 0}, "mean_difference": 0.0167, "mean_absolute_difference_as_percent_of_the_mean_size": 2.3, "mean_absolute_difference_in_changes_between_members_as_percent_of_their_mean_size": 3.8}, "ωB97M-V against r²SCAN+rVV10": {"on_each_member's_sign": {"agree": 3, "disagree": 0}, "on_each_pair's_order": {"agree": 3, "disagree": 0}, "mean_difference": -0.01, "mean_absolute_difference_as_percent_of_the_mean_size": 2.3, "mean_absolute_difference_in_changes_between_members_as_percent_of_their_mean_size": 9.4}, "RPBE against r²SCAN+rVV10": {"on_each_member's_sign": {"agree": 3, "disagree": 0}, "on_each_pair's_order": {"agree": 3, "disagree": 0}, "mean_difference": 0.25, "mean_absolute_difference_as_percent_of_the_mean_size": 34.4, "mean_absolute_difference_in_changes_between_members_as_percent_of_their_mean_size": 13.2}}}, {"quantity": "the energy of the whole removal from this site by that reagent, in eV", "methods_and_checks": ["A model of a step in thermal atomic layer etching. Materials and reagents are varied systematically, so this pair needn't be a known or workable etch. Each value is the energy of its equation's right side less the left, so a large positive one is a very unfavourable step. What isn't in square brackets is a gas. Each gas is the one written molecule, though some would condense or form dimers, as those of Al and Ga do strongly. Plane-wave PAW DFT, with no zero-point terms. Learned potentials proposed the structures, r²SCAN+rVV10 converged them, and any other method is a single point on those. RPBE has no dispersion term, so can put a state that dispersion binds, as it does a large adsorbed molecule, far too high. This sort missed our check against the temperatures at which chlorosilanes and TiCl₄ begin to etch fluoride powders, which tests only an order. Over 17 cases, the energy of an atom's whole removal from one flat face in r²SCAN+rVV10 put 28 of 38 like pairs (74%) in the measured order, where the mark was 75% and chance gives 50%. Those cases rest on seven slabs, and no other ligand or sort of surface was tested. With two or more ligands on the atom, one search alone can miss a far lower form. "], "members": [{"member": "1", "note": "[surface] + SiBr₄ → [vacancy] + InF₂Br + SiFBr₃.", "r²SCAN+rVV10": 3.42, "HSE06-D3(BJ)": 3.03, "rev-vdW-DF2": 2.51, "RPBE": 1.2, "ωB97M-V": 3.24}, {"member": "2", "note": "[surface] + 2 SiBr₄ → [vacancy] + InFBr₂ + 2 SiFBr₃.", "r²SCAN+rVV10": 2.04, "HSE06-D3(BJ)": 1.69, "rev-vdW-DF2": 1.24, "RPBE": -0.02, "ωB97M-V": 1.86}, {"member": "3", "note": "[surface] + 3 SiBr₄ → [vacancy] + InBr₃ + 3 SiFBr₃.", "r²SCAN+rVV10": 0.71, "HSE06-D3(BJ)": 0.39, "rev-vdW-DF2": 0.01, "RPBE": -1.19, "ωB97M-V": 0.51}], "agreement": {"margin": 0.03, "all methods but RPBE": {"on_each_member's_sign": {"agree": 2, "disagree": 0, "too_close_to_tell": 1}, "on_each_pair's_order": {"agree": 3, "disagree": 0}}, "all methods": {"on_each_member's_sign": {"agree": 1, "disagree": 1, "too_close_to_tell": 1}, "on_each_pair's_order": {"agree": 3, "disagree": 0}}, "HSE06-D3(BJ) against r²SCAN+rVV10": {"on_each_member's_sign": {"agree": 3, "disagree": 0}, "on_each_pair's_order": {"agree": 3, "disagree": 0}, "mean_difference": -0.353, "mean_absolute_difference_as_percent_of_the_mean_size": 17.2, "mean_absolute_difference_in_changes_between_members_as_percent_of_their_mean_size": 2.6}, "rev-vdW-DF2 against r²SCAN+rVV10": {"on_each_member's_sign": {"agree": 2, "disagree": 0, "too_close_to_tell": 1}, "on_each_pair's_order": {"agree": 3, "disagree": 0}, "mean_difference": -0.803, "mean_absolute_difference_as_percent_of_the_mean_size": 39.1, "mean_absolute_difference_in_changes_between_members_as_percent_of_their_mean_size": 7.7}, "ωB97M-V against r²SCAN+rVV10": {"on_each_member's_sign": {"agree": 3, "disagree": 0}, "on_each_pair's_order": {"agree": 3, "disagree": 0}, "mean_difference": -0.187, "mean_absolute_difference_as_percent_of_the_mean_size": 9.1, "mean_absolute_difference_in_changes_between_members_as_percent_of_their_mean_size": 0.7}, "RPBE against r²SCAN+rVV10": {"on_each_member's_sign": {"agree": 1, "disagree": 1, "too_close_to_tell": 1}, "on_each_pair's_order": {"agree": 3, "disagree": 0}, "mean_difference": -2.06, "mean_absolute_difference_as_percent_of_the_mean_size": 100.2, "mean_absolute_difference_in_changes_between_members_as_percent_of_their_mean_size": 11.8}}}]}